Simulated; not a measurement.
{"formula": "CrTiO3", "space_group": "P1", "property": "magnetic ground state among collinear orders", "method": {"name": "r²SCAN+U (U = 1 eV on Cr and 1.4 eV on Ti)", "program": "dft", "known_error": "On oxides and halides with a U in our tests, it told rightly whether a magnet has a net moment or is an antiferromagnet in 158 of 184, missed measured ordered moments by 0.3 μB on average, and gave an order to 10 of 11 that really have none. Its competing phases and elements may have used one too. Put on one zero, their energies agreed within 0.13 meV per atom in nine of ten, but about one magnetic run in fifty ended in another state."}, "notes": ["The moments are spins alone, and a site's is that within a sphere whose radius is about 0.4 of its atom's shortest bond.", "A label such as Cr1 counts that element's sites, in the structure's order.", "The crystal's structure is within 0.1 Å of space group P-1.", "In our tests on oxides, the gap in r²SCAN with a U missed measured ones by 0.5 eV on average, and was about as often too wide as too narrow.", "With a U, an order of the d orbitals can distort a crystal far more than it really does."], "caution": "Some of these results are doubtful; see the notes after them.", "structure": {"cell": {"a": 5.044, "b": 5.051, "c": 5.416, "alpha": 63.62, "beta": 63.24, "gamma": 60.21}, "sites": [["Cr", "1a", 0, 0, 0], ["Cr", "1a", 0.3109, 0.3073, 0.0706], ["Ti", "1a", 0.5062, 0.5144, 0.4756], ["Ti", "1a", 0.8122, 0.7907, 0.5949], ["O", "1a", 0.0923, 0.4006, 0.791], ["O", "1a", 0.2106, 0.92, 0.2779], ["O", "1a", 0.3939, 0.7096, 0.7894], ["O", "1a", 0.5988, 0.2077, 0.288], ["O", "1a", 0.7102, 0.1048, 0.7897], ["O", "1a", 0.9134, 0.6061, 0.2704]], "relaxed_in": "r²SCAN+U (U = 1 eV on Cr and 1.4 eV on Ti)", "starting_structure": "a calculated one from the Open Quantum Materials Database"}, "values": {"magnetic_order": "antiferromagnetic", "kind_of_order_is_decided_in_this_method": true, "net_moment_μB_per_formula_unit": 0.0, "site_moments_μB": {"Cr1": [2.39, -2.39], "Cr2": [2.44, -2.44], "Ti2": [0.63, -0.63], "Ti1": [0.64, -0.64]}, "list_of_orders": [{"order": "spins opposed in all of the Cr2–Ti1 pairs at 2.79 Å, none of the Ti1–Ti2 pairs at 2.94 Å, all of the Cr1–Cr2 pairs at 2.95 Å, none of the Ti1–Ti2 pairs at 2.96 Å, all of the Cr2–Ti2 pairs at 3.64 Å, all of the Cr1–Ti1 pairs at 3.66 Å, all at 3.68 Å and all of the Cr2–Ti2 pairs at 3.69 Å", "energy_meV_per_magnetic_atom": -8.8}, {"order": "the ground state's order (spins opposed in all of the Cr2–Ti1 pairs at 2.79 Å, none of the Ti1–Ti2 pairs at 2.94 Å, 2/3 of the Cr1–Cr2 pairs at 2.95 Å, none of the Ti1–Ti2 pairs at 2.96 Å, all of the Cr2–Ti2 pairs at 3.64 Å, all of the Cr1–Ti1 pairs at 3.66 Å, none at 3.68 Å and half of the Cr2–Ti2 pairs at 3.69 Å)", "energy_meV_per_magnetic_atom": -8.6}, {"order": "spins opposed in all of the Cr2–Ti1 pairs at 2.79 Å, all of the Ti1–Ti2 pairs at 2.94 Å, 2/3 of the Cr1–Cr2 pairs at 2.95 Å, none of the Ti1–Ti2 pairs at 2.96 Å, all of the Cr2–Ti2 pairs at 3.64 Å, half of the Cr1–Ti1 pairs at 3.66 Å, none at 3.68 Å and none of the Cr2–Ti2 pairs at 3.69 Å", "energy_meV_per_magnetic_atom": -2.0}, {"order": "parallel spins", "energy_meV_per_magnetic_atom": 0}, {"order": "Cr opposed to Ti (spins opposed in all of the Cr2–Ti1 pairs at 2.79 Å, none of the Ti1–Ti2 pairs at 2.94 Å, none of the Cr1–Cr2 pairs at 2.95 Å, none of the Ti1–Ti2 pairs at 2.96 Å, all of the Cr2–Ti2 pairs at 3.64 Å, all of the Cr1–Ti1 pairs at 3.66 Å, all at 3.68 Å and all of the Cr2–Ti2 pairs at 3.69 Å)", "energy_meV_per_magnetic_atom": 19.1}]}, "ground_state": {"method": "r²SCAN+U", "program": "dft", "energy_above_hull_meV_per_atom": 23}, "notes_on_the_results": {"notes": ["By their coarse meshes of k-points, the list's energies can be several meV off.", "The crystal's relaxation began in space group R-3 with 10 atoms in the primitive cell, and didn't keep that symmetry.", "The lowest calculated mixture of competing phases rests on the fitted energy of Cr, with which that metal's compounds are usually off by 0.1 eV for each of its atoms, and seldom by over 0.3. Alloys and other metal-rich compounds of Cr are left out in r²SCAN+U, and one of them might lower the mixture.", "Spins are opposed in all of the Cr1–Ti2 pairs at 2.76 Å and in all of the Cr2–Ti1 pairs at 2.76 Å. The spins form (012) layers 1.1 to 1.2 Å apart, two up and two down.", "This is the lowest state found from 35 collinear starts. The list's distances and energies, per Cr or Ti atom, are from rougher runs with fewer k-points, on the structure relaxed from parallel spins. With the two compared states relaxed and with the full k-points, this state lies 14.0 meV per Cr or Ti atom below parallel spins. The order that is lowest in the list has no final run to set against this one, so the pattern of the opposed spins is in doubt. The list leaves out further states, from −0.1 up.", "The electrons with a U may settle in several states, and this is the lowest that a search found in this cell. The orbitals with a U have less symmetry than the starting structure, and the atoms were free to follow. A run that starts from free atoms' orbitals, with high parallel spins, ends instead in a metal. That lies 5 meV per atom above the lowest state that a search of the orbitals finds, with both on a starting guess that a learned potential had relaxed and DFT hadn't."]}}